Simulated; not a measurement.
{"formula": "Ge4Se9", "space_group": "Pca2_1", "property": "point defect", "of": {"defect": "As on Se's site", "site": ["Se", "4a", 0.149, 0.2954, 0.0922]}, "method": {"name": "HSE06 supercell at one k-point, with the atoms relaxed from where r²SCAN+rVV10 left them after a search in PBEsol, and corrected for its size, with r²SCAN+rVV10's changes of energy in a larger supercell of 208 atoms", "program": "VASP 6.6.1, with our DFT code for the band gap and the permittivities, and pydefect 0.10.1 for the correction", "known_error": "Only two deep acceptors' levels were checked, which were 0.06 and 0.13 eV deeper than measured; those tests had no larger supercell and no relaxation in the hybrid."}, "notes": ["Only the nearest neighbours are listed, so longer bonds may be left out. An element's sites are numbered in the order in which the structure lists them.", "The remaining notes are on the crystal's structure and ground state.", "The gap in r²SCAN+rVV10 is typically 20 to 30% too narrow, by our tests."], "caution": "Some of these results are doubtful; see the notes after them.", "structure": {"cell": {"a": 17.842, "b": 7.03, "c": 12.094}, "sites": [["Ge", "4a", 0.0418, 0.1752, 0], ["Ge", "4a", 0.145, 0.6793, 0.498], ["Ge", "4a", 0.1691, 0.8101, 0.9217], ["Ge", "4a", 0.2261, 0.308, 0.934], ["Se", "4a", 0.0082, 0.329, 0.8312], ["Se", "4a", 0.0436, 0.8386, 0.9793], ["Se", "4a", 0.0525, 0.7569, 0.6317], ["Se", "4a", 0.1093, 0.8286, 0.3295], ["Se", "4a", 0.149, 0.2954, 0.0922], ["Se", "4a", 0.1466, 0.341, 0.4809], ["Se", "4a", 0.1774, 0.5366, 0.8083], ["Se", "4a", 0.2157, 0.0538, 0.8058], ["Se", "4a", 0.2432, 0.7878, 0.0811]], "relaxed_in": "r²SCAN+rVV10", "starting_structure": "a measured one from the Crystallography Open Database"}, "values": {"host_band_gap_eV": 2.36, "stable_charges": [1, 0, -1], "transition_levels": [{"charges": "+1/0", "above_valence_band_eV": 0.87, "below_conduction_band_eV": 1.48}, {"charges": "0/-1", "above_valence_band_eV": 1.49, "below_conduction_band_eV": 0.87}], "capture_of_a_carrier": {"charge_before": -1, "captures": "hole", "zero_phonon_line_eV": 1.49, "relaxation_energy_eV": 0.31, "mean_phonon_energy_meV": 28, "huang_rhys_factor": null, "classical_barrier_to_nonradiative_capture_eV": 1.1, "emission_peak_if_radiative_eV": 1.18, "emission_width_at_300_K_eV": 0.31}}, "ground_state": {"method": "r²SCAN+rVV10", "program": "our DFT code", "energy_above_hull_meV_per_atom": 6, "magnetic_order": "none"}, "notes_on_the_results": {"notes": ["Charges from +1 to −1 were calculated, in a supercell of 104 atoms whose images lie 14.0 Å apart. There, at one mean-value k-point, away from Γ, VASP relaxed 61 defect structures with PBEsol, and then, with r²SCAN+rVV10, the best at each charge that the defect held. A relaxation stops, often at its first step in the second functional, once it is predicted to gain under 4 meV more in the first or 8 meV in the second, and that gain is counted. One that runs out of steps may have up to 50 meV left. The size correction (after Kumagai and Oba) uses a static permittivity taken as 5.4 to 10.0 by axis. In our DFT code's perturbation theory with r²SCAN a polar vibration is too near zero in frequency to fix the permittivity, and that vibration is taken as real and very soft. Each of three sites of Se had its own search through the charges. The numbers here are for the site Se5, on which the defect costs least in r²SCAN+rVV10, to within 0.05 eV, at a charge of 0. Of the nine sites that Se has, only three were calculated.", "VASP then relaxed the perfect cell and three of the defect's structures in HSE06, on the same lattice but without dispersion forces. The perfect cell's atoms moved by up to 0.04 Å, which gained 0.16 eV, and the defect's structures were given the same moves beforehand. The valence-band top is the perfect cell's highest level, moved by r²SCAN's step from its k-point to the true top. The gap of 2.36 eV is HSE06's by our DFT code on r²SCAN's structure, plus the 0.08 eV by which relaxing widened it at the cell's k-point.", "With r²SCAN+rVV10, VASP also relaxed the states that are stable or nearly so in a larger supercell, of 208 atoms whose images lie 18.5 Å apart, and corrected them likewise. That changed their energies by −0.07 eV at +1, −0.02 eV at 0 and −0.02 eV at −1. HSE06 wasn't run in that cell, and its energies at those charges are given the same changes.", "As the Fermi level rises through the gap, the defect's charge goes from +1 to 0, then −1. (+1/0) lies 0.87 eV above the valence-band top and 1.48 eV below the conduction-band bottom. (0/−1) lies 1.49 eV above the valence-band top and 0.87 eV below the conduction-band bottom.", "Counting from the valence-band top, the study from r²SCAN+rVV10's energies, in HSE06's gap of 2.28 eV on r²SCAN's structure, has (+1/0) at 0.65 eV; (0/−1) at 1.37 eV.", "At a charge of −1, it has 2 Ge at 2.35 Å, where Se had 2 Ge at 2.35 Å. At a charge of 0, with one unpaired electron and 71% of the atoms' spin on one As, it has 2 Ge at 2.42 Å, where Se had 2 Ge at 2.35 Å. At a charge of +1, it has 1 Se at 2.42 Å and 2 Ge at 2.43 to 2.46 Å, where Se had 2 Ge at 2.35 Å, and lies 0.9 Å off the site, and one Ge atom has moved 1.0 Å off its site.", "The defect's own relaxation in HSE06 gained 0.03 eV at +1, 0.01 eV at 0 and 0.01 eV at −1.", "At a charge of −1 the defect can capture a hole from the valence-band top, which frees 1.49 eV. The atoms then move, by 5.7 amu^½ Å in mass-weighted distance, and give 0.31 eV to phonons, so the emission peaks at 1.18 eV. Of that relaxation, 0.05 eV is the correction for the cell's size, mostly for the ions' polarisation beyond it. The motion and its forces are only those within the cell. By the forces that set off that motion, the phonons' mean energy is 28 meV, and so the Huang–Rhys factor is 11. That makes the band 0.22 eV wide at half its height in the cold, and 0.31 eV at 300 K. The two states' parabolas cross 1.1 eV up, which is the classical barrier to capture without light. Any error in HSE06's gap passes into these energies. Stiff modes rule the phonons' mean energy, and far softer ones the atoms' motion, so that Huang–Rhys factor can't be trusted. In our one test, HSE06 put the emission of C in GaN 0.6 eV too low.", "The levels on the other sites are only for information, and are from r²SCAN+rVV10's energies in the first supercell, counted from HSE06's valence-band top. On Se7 it costs 0.18 eV less in mid-gap, and has (+1/0) at 0.85 eV; (0/−1) at 0.87 eV. On Se6 it costs 0.07 eV more in mid-gap, and has (+1/0) at 0.56 eV; (0/−1) at 1.37 eV."]}, "run_times": {"this_property": ["Our DFT code, r²SCAN single point (52 atoms, 8 k-points): 72 s on 4 vCPUs (AMD EPYC).", "Our DFT code, r²SCAN single point (52 atoms, 36 k-points): 72 s on 16 vCPUs (AMD EPYC).", "Our DFT code, r²SCAN single point with band energies, 3 runs (52 atoms): from 37 s (8 k-points, bands at 4 k-points) to 88 s (8 k-points, bands at 27 k-points) on 16 vCPUs (AMD EPYC), summing to 2.9 min.", "Our DFT code, HSE06 single point (52 atoms, 4 k-points): 8.1 min on 32 vCPUs (AMD EPYC).", "Our DFT code, r²SCAN DFPT Γ-point phonons, permittivity and Born charges with their ground state (52 atoms, 12 k-points, further k-points of its own for the field's response): 16 min on 16 vCPUs (AMD EPYC).", "pydefect, finite-size charge corrections, 63 runs: 2 to 4 s each on 4 vCPUs, summing to 2.8 min.", "Its runs, timed or not, include those on the perfect crystal, and the semilocal search for the defect's structures."]}}